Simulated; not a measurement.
{"formula": "Sr7Sn(BO3)6", "space_group": "R-3", "property": "quasiparticle band gap", "method": {"name": "G₀W₀ from r²SCAN, without phonons or spin–orbit coupling, but for the values that name the coupling", "program": "dft", "known_error": "In our tests on 25 oxides such as SnO₂, CaO and LaAlO₃, G₀W₀ from r²SCAN missed 12 measured band gaps by 0.4 eV on average, either way, and lay 0.3 above 13 edges of absorption."}, "notes": ["For the gap with spin–orbit coupling, each band edge is moved as the coupling moves it in r²SCAN.", "Excitons absorb light below this gap: by some tens of meV in a covalent semiconductor, by up to several tenths of an eV in an oxide, and by 1 to 4 eV where molecular ions or separate groups, such as NO₂⁻ or VO₄³⁻, hold them.", "The DFT code gives the quasiparticle levels, and our own scripts extrapolate them in plane waves and k-points and interpolate them onto a denser mesh of k-points.", "Coordinates of k are in the reciprocal axes of the conventional cell."], "caution": "Some of these results are doubtful; see the notes after them.", "structure": {"cell": {"a": 12.474, "c": 9.245}, "sites": [["Sr", "3a", 0, 0, 0], ["Sr", "18f", 0.0349, 0.4643, 0.3068], ["Sn", "3b", 0, 0, 0.5], ["B", "18f", 0.0561, 0.1953, 0.2453], ["O", "18f", 0.0047, 0.2609, 0.191], ["O", "18f", 0.0294, 0.1559, 0.3903], ["O", "18f", 0.0363, 0.8644, 0.1684]], "relaxed_in": "r²SCAN", "starting_structure": "a calculated one from the Materials Cloud three-dimensional crystals database, as copied in the data set Massive Atomic Diversity"}, "values": {"band_gap_eV": 6.89, "gap_type": "indirect, but nearly direct", "valence_top_at": "zone-boundary point k = (0.5, 0, 0.5)", "conduction_bottom_at": "Γ", "least_direct_gap_eV": 6.96, "least_direct_gap_at": "Γ", "numerical_error_eV": 0.07, "quasiparticle_weight_at_valence_top": 0.79, "quasiparticle_weight_at_conduction_bottom": 0.85, "gap_between_the_same_states_in_r²SCAN_eV": 4.58, "gap_between_the_same_states_with_bare_exchange_eV": 14.4, "band_gap_with_spin_orbit_eV": 6.9, "gap_type_with_spin_orbit": "indirect", "least_direct_gap_with_spin_orbit_eV": 6.97}, "ground_state": {"method": "r²SCAN", "program": "dft", "energy_above_hull_meV_per_atom": 0, "band_gap_eV": 4.57, "band_gap_with_spin_orbit_eV": 4.58, "magnetic_order": "none"}, "notes_on_the_results": {"notes": ["In r²SCAN the valence-band top is at a point near k = (0.34, 0.35, 0.23), where G₀W₀'s band is too near its own top to tell which is higher.", "On 16 k-points, with the screening and the empty bands cut off at 100 eV, G₀W₀'s gap is an unconverged 6.52 eV. Extrapolating the mesh, from 8 and 16 points, changes that by −0.01 eV. Extrapolating the basis, by runs with harder PAW files and cutoffs of up to 260 eV on a coarser mesh, and by a remainder that is fitted to higher cutoffs in small cells, changes it by +0.38 eV. The numerical error is about ±0.07 eV, mostly from the basis.", "Spin–orbit coupling changes r²SCAN's gap by under 0.02 eV."]}, "run_times": {"this_property": ["G₀W₀@r²SCAN quasiparticle energies with their ground state, 3 runs (32 atoms): from 18 s (2×2×2 k-mesh, 1,048 bands, 100 eV screening cutoff) to 48 s (1 k-point, 4,062 bands, 260 eV screening cutoff) on 16 vCPUs (AMD EPYC), summing to 98 s.", "G₀W₀@r²SCAN quasiparticle energies with their ground state, 3 runs (32 atoms, 1 k-point): from 19 s (1,048 bands, 100 eV screening cutoff) to 72 s (2,108 bands, 165 eV screening cutoff) on 4 vCPUs (AMD EPYC), summing to 2.2 min.", "r²SCAN single point with band energies, 2 runs (32 atoms, 3×3×3 k-mesh, bands at 2 k-points): 14 to 17 s each on 4 vCPUs (AMD EPYC).", "r²SCAN+SOC single point with band energies (32 atoms, 3×3×3 k-mesh, with a search for the band edges over many further k-points): 20 s on 16 vCPUs (AMD EPYC).", "Together these used 42 vCPU-minutes."]}}